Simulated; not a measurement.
{"formula": "Fr3VOF5", "space_group": "I4mm", "property": "orbital make-up of the electronic states", "method": {"name": "r²SCAN+U (U = 1 eV on V), with Löwdin's projections of the states", "program": "our DFT code", "known_error": "In our tests on eleven compounds of Cr to Ni, VASP's U, which acts on other orbitals than our DFT code's, gave the d states 1 to 9 points more of the valence edge, in one made the lowest empty state another band's, and moved the d states' centre up by up to 0.4 eV and the anion's p down by up to 0.6 in the five where those were compared, while another choice of orbitals often changes a share by 10 to 60% of itself."}, "notes": ["Our DFT code projects the states on free atoms' orbitals, made orthogonal by Löwdin's method, and our own script averages over energy, so counts and shares are approximate.", "A shell's centre is the mean energy of the middle 80% of its filled states, over all its element's atoms, and its marks are the means around their 10% and 90% points. Its count includes its share of the bonds, so a formally empty shell has one too.", "What a shell has below the lowest energy that is counted, as in the 2s bands of N, O and F, is left out, so its count can be short.", "Energies are from the valence-band top, and states are counted down to −12 eV. A shell may have gaps between its marks, so its centre is a mean and needn't be a level. Weight in a distant band can pull a mark far out, and the centre too.", "The U lowers the filled states of the shell that it acts on and raises the empty ones, so these figures depend on its size.", "The shares of the highest filled and the lowest empty state are means over any states that are degenerate with them. Those within 0.3 eV can differ, since a flatter band nearby can outweigh that state.", "The rest of the states lies in shells that aren't named, such as most elements' outer s, or in no orbital, as between the atoms. Most metals' empty p shells aren't projected on, so their neighbours' counts and shares take in part of that weight.", "The values leave out spin–orbit coupling.", "The remaining notes are on the crystal's structure and ground state.", "Nearly all the compounds of Fr from which the hull is built are copies of like elements' compounds, so a missing competing phase is likelier than usual.", "In our tests on five chlorides and bromides, the gap in r²SCAN with a U was up to 1.5 eV too narrow. We have tested no fluoride, whose gap may be several eV too narrow.", "r²SCAN+U can choose the wrong magnetic order, or give one to a crystal that really has none.", "A U can give moments to a compound with one d electron that really has none, as it does the metal SrVO₃, and VO₂, whose ions really pair."], "caution": "The crystal's structure or ground state is in some doubt; see the notes after the results.", "values": {"filled_shells": {"V 3d": {"electrons_per_atom": 2.9, "centre_eV": -3.27, "lower_mark_eV": -5.4, "upper_mark_eV": 0.0}, "O 2p": {"electrons_per_atom": 4.8, "centre_eV": -2.94, "lower_mark_eV": -4.8, "upper_mark_eV": -2.4}, "F 2p": {"electrons_per_atom": 5.7, "centre_eV": -3.98, "lower_mark_eV": -5.5, "upper_mark_eV": -2.8}}, "shares_within_0.3_eV_of_the_valence_band_top_percent": {"V 3d": 78, "F 2p": 20, "the rest": 2}, "shares_within_0.3_eV_of_the_conduction_band_bottom_percent": {"V 3d": 71, "O 2p": 19, "F 2p": 5, "the rest": 6}, "shares_of_the_highest_filled_state_percent": {"V 3d": 78, "F 2p": 20, "the rest": 2}, "shares_of_the_lowest_empty_state_percent": {"V 3d": 69, "O 2p": 16, "F 2p": 4, "the rest": 11}, "other_spins_edge_below_the_valence_band_top_eV": 2.36, "other_spins_edge_above_the_conduction_band_bottom_eV": 0.74, "top_and_bottom_have_opposite_spins": false}, "structure": {"cell": {"a": 6.798, "c": 9.547}, "sites": [["Fr", "2a", 0, 0, 0], ["Fr", "4b", 0, 0.5, 0.2475], ["V", "2a", 0, 0, 0.4897], ["O", "2a", 0, 0, 0.3173], ["F", "2a", 0, 0, 0.7019], ["F", "8c", 0.2008, 0.2008, 0.513]], "relaxed_in": "r²SCAN+U (U = 1 eV on V)", "starting_structure": "a guess, made by putting other elements into another crystal's structure, with its cell estimated from like compounds, by learned potentials and a fit to DFT's volumes"}, "ground_state": {"method": "r²SCAN+U", "program": "our DFT code", "energy_above_hull_meV_per_atom": 0, "magnetic_order": "ferromagnetic", "kind_of_order_is_decided_in_this_method": false}, "notes_on_the_results": {"notes": ["The remaining notes are on the crystal's structure and ground state.", "The magnetic order is undecided, since the lowest states are too close to rank with confidence.", "The gap depends on the order: in r²SCAN+U and on the same k-points, another state, with opposed spins and no net moment, has a gap that is 0.07 eV wider.", "The electrons with a U may settle in several states, and this is the lowest that a search found in this cell."]}, "run_times": {"this_property": ["Our DFT code, r²SCAN+U single point with density of states (10 atoms, 5×5×5 k-mesh, 12×12×12 k-mesh for the density of states, spin-polarised): 63 s on 16 vCPUs (Intel Xeon)."]}}